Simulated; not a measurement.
{"formula": "KAgPO4", "space_group": "Pna2_1", "property": "refractive index and optical absorption", "method": {"name": "r²SCAN by independent particles, moved to HSE06's gap, without excitons, local fields, phonons or spin–orbit coupling", "program": "dft", "known_error": "We have no test on magnets, and in our tests on 54 other crystals with direct gaps over 1.2 eV, it missed the refractive index measured below the gap by 3% on average."}, "notes": ["The onsets share the error of HSE06's gap. We have no test on such magnets, and in our tests on 44 magnetic insulators of 3d metals HSE06 missed the measured gap by 0.7 eV on average.", "Coordinates of k are in the reciprocal axes of the conventional cell.", "The remaining notes are on the crystal's structure and ground state.", "r²SCAN can choose the wrong magnetic order, or give one to a crystal that really has none."], "caution": "Some of these results are doubtful; see the notes after them.", "values": {"refractive_index_at_long_wavelengths": 2.25, "electronic_permittivity": 5.26, "refractive_index_at_589_nm": 1.94, "refractive_index_at_589_nm_by_polarisation": {"along a": 3.0, "along b": 1.74, "along c": 1.09}, "birefringence_at_long_wavelengths": 1.079, "birefringence_at_589_nm": 1.904, "abbe_number": null, "onset_of_direct_absorption_at_1_per_μm_eV": 1.76, "onset_above_band_gap_eV": 0.05, "onset_of_direct_absorption_at_10_per_μm_eV": 1.79, "direct_absorption_at_589_nm_per_μm": 29, "efficiency_of_an_ideal_solar_cell_0.5_μm_thick_by_direct_absorption_percent": 26.9}, "structure": {"cell": {"a": 8.574, "b": 8.916, "c": 5.517}, "sites": [["K", "4a", 0.0113, 0.2122, 0], ["Ag", "4a", 0.1632, 0.4484, 0.4494], ["P", "4a", 0.2306, 0.5486, 0.9712], ["O", "4a", 0.0691, 0.5284, 0.1152], ["O", "4a", 0.1512, 0.0363, 0.6799], ["O", "4a", 0.2331, 0.6928, 0.8273], ["O", "4a", 0.25, 0.4104, 0.8036]], "relaxed_in": "r²SCAN", "starting_structure": "a guess, made by putting other elements into another crystal's structure, and relaxing or resizing it with learned potentials"}, "ground_state": {"method": "r²SCAN", "program": "dft", "energy_above_hull_meV_per_atom": 11, "magnetic_order": "antiferromagnetic"}, "notes_on_the_results": {"notes": ["Every transition is moved up by 1.31 eV, which makes the least direct gap 1.76 eV, as in HSE06. The band gap in HSE06 is 1.71 eV, and without phonons nothing is absorbed between the two.", "The transition across r²SCAN's least direct gap, at the zone-boundary point k = (0, 0, 0.5), is forbidden or nearly so: its Kane energy 2|p|²/m is under 0.01 eV. No transition at that point up to 3.0 eV higher has a mean Kane energy of 1 eV. But absorption is strong just above that gap, so the transition across the least direct gap doesn't describe the edge.", "The polarisations' onsets lie close together: their spread, from where one reaches 1 per μm to where all do, is 0.02 eV.", "Up to 9 eV, the mean ε₂, smoothed by 0.1 eV, has peaks of 12 at 1.9 eV, 2.1 at 3.4 eV and 1.6 at 4.9 eV.", "Light of 589 nm lies above the direct gap, so the index there is the real part of a complex one, which we haven't tested and which can change fast with the wavelength. The mean index doesn't rise from 656 nm to 486, where it is 3.01 and 2.08, so it has no Abbe number.", "The mean indices, the absorption, its onsets and the efficiency are from n and k averaged over the three principal polarisations, whose permittivities are the eigenvalues of the complex tensor. The electronic permittivity is the mean of those eigenvalues in the static limit, and so needn't be the mean index squared. At 589 nm the three polarisations have indices of 1.09, 1.74 and 3.00, and coefficients 4πk/λ of 64, 2.6 and 21 per μm. Where the polarisations differ much, a real film or powder can be far from their mean, depending on its grains' size and orientation. For the first polarisation, ε₁ is negative, and a flat face would reflect 67% of the light, so the coefficient says how fast light dies away inside the crystal, and not how much of a beam is absorbed. Strong transitions at lower photon energies push at least one polarisation's ε₁ near or below zero there. Local fields and those transitions' lifetimes would move and weaken that resonance, so the values at this wavelength are only rough.", "Sunlight (AM1.5G) offers 22.2 mA/cm² above the band gap of 1.71 eV, of which a film 500 nm thick on a mirror, with no reflection at its front, absorbs 20.7 by direct transitions. With only the radiative loss of a perfect absorber with that gap, a film's efficiency would be 26.9%. That is as uncertain as the absorption near the edge.", "The shift exceeds the gap that it corrects, so the strength of the absorption near the edge is uncertain. Where that absorption is strong, the index is uncertain too, even at long wavelengths. In a magnet one shift for all transitions is crude, and those within an ion's own shell, which colour many such crystals, are missing. Local fields, which are strong in a molecule or a molecular ion, would lower the index most along its bonds, and can halve the birefringence.", "The remaining notes are on the crystal's structure and ground state.", "In r²SCAN, a gap as narrow as this crystal's is often half the real one, or less."]}, "run_times": {"this_property": ["HSE06 single point with band energies (28 atoms, 16 k-points, bands at 2 k-points, spin-polarised): 81 s on 16 vCPUs (Intel Xeon).", "r²SCAN single point with independent-particle optics (28 atoms, 90 k-points, 45-point k-mesh for the optics, 202 bands, k·p interpolation between the k-points, spin-polarised): 2.4 min on 16 vCPUs (Intel Xeon).", "r²SCAN single point with independent-particle optics (28 atoms, 90 k-points, 1 k-point for the optics, 33 empty bands, spin-polarised): 95 s on 16 vCPUs (Intel Xeon).", "Together these used 85 vCPU-minutes."]}}